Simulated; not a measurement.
{"formula": "BeGeAsP", "space_group": "Cc", "property": "Seebeck coefficient against doping and temperature", "of": {"carriers": "electrons"}, "method": {"name": "Boltzmann equation at a constant relaxation time, on HSE06's bands with spin–orbit coupling, as our own script fitted them to its levels and r²SCAN's", "program": "The DFT code and BoltzTraP2 26.3.1", "known_error": "In our tests on 16 doped crystals with gaps under 1 eV in r²SCAN, it missed 66 measured coefficients by 20 μV/K in the median, and nine in ten by under 70."}, "notes": ["BoltzTraP2 interpolated the bands from 612 k-points that symmetry leaves distinct, and misses further points near the edges by about 2 meV.", "Each mass is that of one parabolic band with as many electrons and the same conductivity or Seebeck coefficient.", "The values without an axis are for grains of all orientations side by side. In so low a symmetry the axes are the conductivity's principal ones, which are found anew at each doping and temperature.", "While one sign of carrier conducts, the coefficient depends on how the relaxation time changes with energy, and not on its length. The second set of values has scattering in proportion to the density of states, which in doped crystals missed measurements by more, nearly always falling short, and sometimes had the wrong sign.", "Doping only moves the Fermi level in the static crystal's bands, which is crude at 10²¹ per cm³. Phonon drag and polarons are left out, and whether the crystal can be so doped or so heated isn't calculated."], "structure": {"cell": {"a": 7.485, "b": 7.485, "c": 6.491, "beta": 125.17}, "sites": [["Be", "4a", 0, 0.1336, 0], ["Ge", "4a", 0.0134, 0.3802, 0.5], ["As", "4a", 0.1179, 0.1106, 0.7502], ["P", "4a", 0.1448, 0.3625, 0.2499]], "relaxed_in": "r²SCAN", "starting_structure": "a calculated one from the Open Quantum Materials Database"}, "values": {"net_doping_per_cm3": [1e+18, 1e+19, 1e+20, 1e+21], "seebeck_coefficient_microvolt_per_K": {"300 K": [-424, -235, -92, -35], "600 K": [-536, -341, -170, -74], "900 K": [-611, -415, -232, -112]}, "seebeck_coefficient_with_scattering_by_density_of_states_microvolt_per_K": {"300 K": [-357, -173, -46, -7], "600 K": [-459, -265, -100, -21], "900 K": [-522, -326, -146, -39]}, "seebeck_coefficient_by_axis_microvolt_per_K": {"best conducting": {"300 K": [-424, -235, -91, -33], "600 K": [-534, -339, -166, -70], "900 K": [-606, -410, -226, -106]}, "second": {"300 K": [-426, -236, -91, -35], "600 K": [-536, -341, -169, -73], "900 K": [-611, -415, -232, -111]}, "third": {"300 K": [-420, -234, -98, -40], "600 K": [-543, -348, -178, -83], "900 K": [-622, -426, -244, -123]}}, "conductivity_over_relaxation_time_1e18_per_ohm_m_s": {"300 K": [0.072, 0.7, 6.3, 51], "600 K": [0.064, 0.64, 6.0, 51], "900 K": [0.06, 0.6, 5.8, 51]}, "conductivity_over_relaxation_time_by_axis_1e18_per_ohm_m_s": {"best conducting": {"300 K": [0.095, 0.93, 8.3, 62], "600 K": [0.084, 0.84, 7.8, 61], "900 K": [0.077, 0.76, 7.3, 61]}, "second": {"300 K": [0.082, 0.81, 7.2, 58], "600 K": [0.074, 0.73, 6.9, 58], "900 K": [0.068, 0.68, 6.6, 58]}, "third": {"300 K": [0.039, 0.38, 3.5, 32], "600 K": [0.035, 0.35, 3.4, 33], "900 K": [0.034, 0.34, 3.4, 33]}}, "undoped_seebeck_coefficient_microvolt_per_K": {"900 K": 62}, "undoped_seebeck_coefficient_with_scattering_by_density_of_states_microvolt_per_K": {"900 K": 71}, "undoped_seebeck_coefficient_by_axis_microvolt_per_K": {"best conducting": {"900 K": 138}, "second": {"900 K": -56}, "third": {"900 K": 84}}, "undoped_conductivity_over_relaxation_time_1e18_per_ohm_m_s": {"900 K": 0.0017}, "undoped_conductivity_over_relaxation_time_by_axis_1e18_per_ohm_m_s": {"best conducting": {"900 K": 0.0023}, "second": {"900 K": 0.0017}, "third": {"900 K": 0.001}}, "undoped_carriers_of_each_sign_per_cm3": {"900 K": 1.3e+16}, "fermi_level_above_the_conduction_band_bottom_eV": {"300 K": [-0.06, 0.01, 0.12, 0.4], "600 K": [-0.19, -0.06, 0.09, 0.39], "900 K": [-0.34, -0.16, 0.05, 0.37]}, "conductivity_mass_in_electron_masses": {"300 K": [0.39, 0.4, 0.45, 0.56], "600 K": [0.44, 0.44, 0.47, 0.56], "900 K": [0.47, 0.47, 0.49, 0.56]}, "seebeck_mass_in_electron_masses": {"300 K": [0.58, 0.6, 0.7, 1.2], "600 K": [0.7, 0.71, 0.79, 1.3], "900 K": [0.83, 0.84, 0.91, 1.4]}, "highest_power_factor_over_relaxation_time_1e10_W_per_m_K2_s": {"300 K": 6.4, "600 K": 28, "900 K": 63}, "doping_at_that_power_factor_per_cm3": {"300 K": 1e+21, "600 K": 1e+21, "900 K": 1e+21}, "seebeck_coefficient_at_that_power_factor_microvolt_per_K": {"300 K": -35, "600 K": -74, "900 K": -112}, "with_a_coefficient_of_at_least_100_microvolt_per_K": {"highest_power_factor_over_relaxation_time_1e10_W_per_m_K2_s": {"300 K": 5.3, "600 K": 22}, "doping_at_that_power_factor_per_cm3": {"300 K": 8e+19, "600 K": 4e+20}, "seebeck_coefficient_at_that_power_factor_microvolt_per_K": {"300 K": -101, "600 K": -100}}, "gap_of_these_bands_eV": 1.33}, "ground_state": {"method": "r²SCAN", "program": "dft", "energy_above_hull_meV_per_atom": 3, "magnetic_order": "none"}, "notes_on_the_results": {"notes": ["The bands are r²SCAN's, corrected by a fit to HSE06's own levels at 61 k-points. Near the edges the fit misses a point that is left out of it by about 2 meV, on average.", "The bands have a gap of 1.33 eV, against a gap of 0.92 eV in r²SCAN with spin–orbit coupling.", "Within 0.3 eV of their bottom, the conduction bands have minima at a point near k = (0, 0, 0.44) (2 valleys) and at the zone-boundary point k = (0, 0, 0.5) (one valley, 0.05 eV higher). Here k is in the reciprocal axes of the conventional cell. Valleys with a barrier of under 15 meV between them count as one.", "The undoped values hang on the gap, and the coefficient above all on the assumption that electrons and holes have the same relaxation time. At 900 K they hold only for a perfect crystal, since a real one's defects can outnumber so few carriers. At 300 and 600 K the gap is too wide for the sums to give them.", "The highest power factor is sought among the dopings of 10¹⁷ to 10²¹ per cm³ that give the coefficient the carriers' own sign, and leave the Fermi level within 0.5 eV of the gap. At 300, 600 and 900 K it is still rising at one of those limits. At 300 and 600 K its coefficient is under 100 μV/K in size, so the carriers' own conduction of heat would leave a poor thermoelectric.", "The remaining notes are on the crystal's structure and ground state.", "At its size, the gap in r²SCAN is typically 20 to 40% too narrow, by our tests, and can be under half the real one."]}, "run_times": {"this_property": ["r²SCAN+SOC single point with band energies, 8 runs (8 atoms, 128 k-points): from 12 s (bands at 17 k-points) to 28 s (bands at 131 k-points) on 16 vCPUs (AMD EPYC), summing to 2.7 min.", "Gaussian-process model of a hybrid's correction to the bands, 3 runs: 2 to 3 s each on 4 vCPUs (AMD EPYC), summing to 7 s.", "HSE06+SOC single point with band energies, 2 runs (8 atoms, 32 k-points, light settings): 68 s (bands at 20 k-points) and 88 s (bands at 28 k-points) on 16 vCPUs (AMD EPYC).", "BoltzTraP2, band interpolation and Boltzmann transport (8 atoms, 14 bands, 612 irreducible k-points): 40 s on 4 vCPUs (AMD EPYC).", "BoltzTraP2, band interpolation and search for valleys (8 atoms, 14 bands, 612 irreducible k-points): 44 s on 4 vCPUs (AMD EPYC).", "Together these used 91 vCPU-minutes."]}}